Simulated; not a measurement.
{"formula": "Ga2O3", "space_group": "Pna2_1", "property": "pair of antisites", "of": {"defect": "Ga and O on each other's sites", "ends_as": "another defect, in which an exchanged atom lies far from the site that it was given", "charge": 0}, "method": {"name": "r²SCAN supercell, relaxed in a fixed cell", "program": "dft", "known_error": "It wasn't checked against measurement; in our tests larger cells changed it by up to 0.52 eV, and may change it by more where the two atoms aren't neighbours or leave their sites."}, "notes": ["Two nearby atoms of unlike elements, from among Ga and O, were exchanged in a supercell of 80 atoms that repeats every 10.0 Å, and all atoms were relaxed in the fixed cell.", "Only the neutral defect was calculated, though in a crystal with a gap a charged one may cost less.", "An element's sites are numbered in the order in which the structure lists them.", "The remaining notes are on the crystal's structure and ground state.", "The gap in r²SCAN is typically 20 to 30% too narrow, by our tests."], "caution": "The crystal's structure or ground state is in some doubt; see the notes after the results.", "structure": {"cell": {"a": 5.043, "b": 8.671, "c": 9.285}, "sites": [["Ga", "4a", 0.1788, 0.0319, 0], ["Ga", "4a", 0.1785, 0.3483, 0.2023], ["Ga", "4a", 0.1875, 0.6617, 0.013], ["Ga", "4a", 0.1922, 0.3493, 0.7907], ["O", "4a", 0.021, 0.1675, 0.1422], ["O", "4a", 0.0221, 0.4881, 0.637], ["O", "4a", 0.0272, 0.8247, 0.1306], ["O", "4a", 0.1509, 0.0019, 0.4075], ["O", "4a", 0.1508, 0.6708, 0.375], ["O", "4a", 0.1536, 0.3409, 0.4018]], "relaxed_in": "r²SCAN", "starting_structure": "a calculated one from the Materials Cloud three-dimensional crystals database, as copied in the data set Massive Atomic Diversity"}, "values": {"energy_to_exchange_two_nearby_atoms_eV": 9.32}, "ground_state": {"method": "r²SCAN", "program": "dft", "energy_above_hull_meV_per_atom": 16, "magnetic_order": "none"}, "notes_on_the_results": {"notes": ["The cheapest pair that stays exchanged is Ga2–O1 (3.37 Å), whose exchange takes 9.32 eV.", "The exchanged Ga ends 1.2 Å from the site that it was given, so the energy is that of what the swap turns into, and not of a plain pair of antisites. The distances that shorten by 0.4 Å or more, to under 3.6 Å, are 1 Ga–O from 2.90 to 1.89 Å, 2 Ga–O from 3.23 to 1.92 Å, 1 Ga–O from 2.78 to 1.93 Å, 1 Ga–Ga from 3.27 to 2.61 Å, 2 Ga–O from 3.36 to 2.07 Å, 2 Ga–O from 2.92 to 2.11 Å and 18 more, which may include new bonds. In all, 2 O and 3 Ga move by 0.6 to 1.5 Å.", "The crystal's gap in r²SCAN is 3.16 eV, and the swap leaves 4.0 electrons in it, about 0.7 eV above the valence band, and 2.0 electrons in it, about 1.5 eV above the valence band. Further filled levels lie up to about 0.1 eV above the valence band.", "One O lies 6.1 Å away, about as far as the supercell reaches, yet its bond to one Ga, which is 4.7 Å from the defect, goes from 1.94 to 1.84 Å. So the distortion may be that of the defect and its copies together, and a lone one's may differ. A learned potential (PET-OMat) gave DFT its first guesses, and looked for other minima only for other pairs. Also relaxed: Ga3–O1 (3.74 Å), 0.36 eV higher; Ga2–O3 (4.25 Å), 0.65 eV higher; Ga2–O4 (4.41 Å), 0.82 eV higher; Ga3–O1 (3.89 Å), 1.29 eV higher; Ga3–O1 (3.52 Å), 1.37 eV higher; Ga3–O5 (3.59 Å), 2.09 eV higher. Ga3–O4 (1.88 Å), Ga2–O1 (1.84 Å), Ga4–O1 (3.41 Å), Ga1–O1 (1.94 Å), Ga1–O5 (1.88 Å), Ga4–O5 (1.91 Å), Ga3–O2 (2.03 Å), Ga2–O6 (1.86 Å), Ga1–O2 (2.01 Å), Ga2–O1 (1.82 Å), Ga1–O4 (1.89 Å), Ga3–O3 (1.96 Å), Ga4–O4 (1.88 Å), Ga2–O2 (1.85 Å), Ga4–O2 (2.05 Å), Ga3–O6 (2.01 Å), Ga3–O6 (2.03 Å), Ga1–O6 (2.07 Å), Ga4–O3 (2.06 Å), Ga1–O3 (2.30 Å), Ga3–O3 (2.03 Å), Ga3–O5 (3.37 Å), Ga2–O4 (3.52 Å), Ga4–O6 (3.37 Å), Ga2–O5 (3.51 Å), Ga2–O5 (3.47 Å), Ga2–O4 (3.16 Å), Ga2–O4 (3.32 Å), Ga2–O5 (3.23 Å), Ga2–O3 (3.40 Å), Ga2–O4 (3.56 Å), Ga3–O2 (3.39 Å), Ga4–O2 (3.66 Å), Ga1–O2 (3.79 Å), Ga1–O2 (3.78 Å), Ga1–O4 (3.80 Å), Ga4–O3 (2.39 Å), Ga1–O5 (3.28 Å) and Ga2–O2 (3.52 Å) don't count, since on relaxing one of the two atoms goes back to its own site, or to another site of its element, or a like atom takes the site that it left. But the exchange of Ga1–O1 (1.94 Å) then leaves another defect, with an atom of Ga 1.3 Å from the nearest Ga site. That takes only about 6.9 eV, on the relaxation's k-points and with no further check, so the crystal may disorder more easily than its swap suggests. Further pairs were relaxed only with that potential, which puts Ga3–O6 (3.48 Å), Ga2–O5 (5.06 Å), Ga2–O6 (3.62 Å) and 16 more higher, though it can misrank them, but can't rule out Ga2–O5 (5.20 Å), Ga4–O2 (3.67 Å), Ga1–O6 (3.75 Å) and 2 more. The relaxation kept any symmetry that the pair has, which may be all that stops its atoms from going back.", "The remaining notes are on the crystal's structure and ground state.", "The crystal lies 16 meV per atom above another structure of this formula, a measured one (COD 2004987) in space group C2/m."]}, "run_times": {"this_property": ["The learned potential PET-OMat, relaxations of a supercell with an antisite pair, 2 runs (80 atoms): 4.3 min (38 defect positions) and 4.3 min (32 defect positions) on 16 vCPUs (AMD EPYC).", "r²SCAN relaxation in a fixed cell, 48 runs (80 atoms, 2×2×2 k-mesh): from 25 s (5 steps) to 2.5 min (32 steps) on 16 vCPUs, summing to 59 min.", "r²SCAN single point, 95 runs: from 14 s (40 atoms, 54 k-points) to 51 s (80 atoms, 2×2×2 k-mesh, spin-polarised) on 16 vCPUs (AMD EPYC), summing to 48 min.", "r²SCAN single point (40 atoms, 16 k-points): 19 s on 4 vCPUs (AMD EPYC).", "Together these used 31 vCPU-hours.", "Its runs, timed or not, include those on the perfect crystal."]}}